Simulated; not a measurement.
{"formula": "Sc3Ir4In", "space_group": "R-3m", "property": "Mössbauer parameters", "of": {"nucleus": "193Ir"}, "method": {"name": "r²SCAN", "program": "dft", "known_error": "These runs use's own PAW data, which differ from the ground state's."}, "notes": ["Spin–orbit coupling is left out, which can move the gradients at and beside Ir and In. In our tests it moved some heavy elements' by next to nothing, and Bi's in Bi₂Se₃ by over half."], "caution": "The crystal's structure or ground state is in some doubt; see the notes after the results.", "values": {"sites": {"Ir1": {"isomer_shift_mm_per_s": 0.01, "quadrupole_splitting_mm_per_s": 0.82, "Vzz_1e21_V_per_m2": 5.31, "asymmetry": 0, "Vzz_axis": "along c (towards a neighbouring Sc)"}, "Ir2": {"isomer_shift_mm_per_s": 0.54, "quadrupole_splitting_mm_per_s": -0.47, "Vzz_1e21_V_per_m2": -3.05, "asymmetry": 0, "Vzz_axis": "along c (along its bonds to In and Sc)"}}, "mean_isomer_shift_mm_per_s": 0.27}, "structure": {"cell": {"a": 4.536, "c": 22.265}, "sites": [["Sc", "3a", 0, 0, 0], ["Sc", "6c", 0, 0, 0.2481], ["Ir", "6c", 0, 0, 0.1225], ["Ir", "6c", 0, 0, 0.3733], ["In", "3b", 0, 0, 0.5]], "relaxed_in": "r²SCAN", "starting_structure": "a calculated one from the Alexandria database"}, "ground_state": {"method": "r²SCAN", "program": "dft", "energy_above_hull_meV_per_atom": 0, "magnetic_order": "none"}, "notes_on_the_results": {"notes": ["The parameters are for atoms at rest. Velocities are for the γ ray of 73 keV. The splitting has the sign of eQVzz, for the ground level's tabulated quadrupole moment Q of +751 mb (Stone, IAEA, INDC(NDS)-0833, 2021). A site's number counts its element's sites in the structure's order.", "By Löwdin's projections in the DFT code, Ir1's d orbitals hold 8.16 electrons, and dxy + dx²−y² − (dxz + dyz)/2 − dz² is +0.02, with z along the axis of Vzz; Ir2's d orbitals hold 8.10 electrons, and dxy + dx²−y² − (dxz + dyz)/2 − dz² is −0.01, with z along the axis of Vzz. These counts move charge from anions to cations, so they compare only between sites with like neighbours, and to about 0.03 electron. A positive imbalance makes Vzz more positive, but uneven p orbitals, which aren't counted, often outweigh it.", "The isomer shift is against Ir metal, from the density at the nucleus by a straight line that is fitted to the measured shifts of 7 sites. So few sites make the known error itself unsure, and five of them are complex ions, which we calculated in salts of our own choice.", "The remaining notes are on the crystal's structure and ground state.", "The ground state's bands, in r²SCAN, touch or overlap only slightly, and that functional can close a real gap."]}, "run_times": {"this_property": ["r²SCAN single point with electric field gradients (8 atoms, 2,916 k-points): 2.6 min on 4 vCPUs (Intel Xeon).", "r²SCAN single point with electric field gradients on a coarser k-mesh as a check (8 atoms, 1,372 k-points): 67 s on 4 vCPUs (Intel Xeon).", "r²SCAN single point (8 atoms, 864 k-points): 25 s on 4 vCPUs (AMD EPYC).", "Together these used 17 vCPU-minutes."]}}